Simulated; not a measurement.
{"formula": "Fe10O11", "space_group": "P-1", "property": "band gap and magnetic moments under pressure", "method": {"name": "r²SCAN+U (U = 2.5 eV on Fe), from cells of slightly less and more volume with the shape and atoms relaxed, at 0 K", "program": "dft", "known_error": "In our tests of r²SCAN on nine mostly stiff crystals without moments, the gap's dE/d ln V was on average 1.0 eV from the measured one and its dE/dP 7 meV per GPa, though a soft crystal's error per GPa can be many times that, and those tests say nothing of a magnet's slopes."}, "notes": ["The remaining notes are on the crystal's structure and ground state.", "In our tests on oxides, the gap in r²SCAN with a U missed measured ones by 0.5 eV on average, and was about as often too wide as too narrow.", "r²SCAN+U can choose the wrong magnetic order, or give one to a crystal that really has none."], "caution": "The crystal's structure or ground state is in some doubt; see the notes after the results.", "structure": {"cell": {"a": 6.68, "b": 6.841, "c": 10.635, "alpha": 97.2, "beta": 103.52, "gamma": 108.25}, "sites": [["Fe", "1a", 0, 0, 0], ["Fe", "1b", 0, 0, 0.5], ["Fe", "2i", 0.082, 0.4416, 0.1353], ["Fe", "2i", 0.0914, 0.4642, 0.6416], ["Fe", "2i", 0.1675, 0.9157, 0.2763], ["Fe", "2i", 0.2627, 0.3609, 0.4033], ["Fe", "2i", 0.2736, 0.3484, 0.91], ["Fe", "2i", 0.3529, 0.8157, 0.5495], ["Fe", "2i", 0.369, 0.8248, 0.0515], ["Fe", "2i", 0.4429, 0.2581, 0.6867], ["Fe", "2i", 0.4694, 0.2695, 0.1853], ["O", "2i", 0.027, 0.7178, 0.5485], ["O", "2i", 0.0629, 0.739, 0.0756], ["O", "2i", 0.1321, 0.1843, 0.7024], ["O", "2i", 0.1514, 0.171, 0.1971], ["O", "2i", 0.2378, 0.6537, 0.3366], ["O", "2i", 0.2265, 0.608, 0.8395], ["O", "2i", 0.3184, 0.0856, 0.4675], ["O", "2i", 0.3456, 0.1189, 0.9941], ["O", "2i", 0.397, 0.5294, 0.1183], ["O", "2i", 0.428, 0.5547, 0.6224], ["O", "2i", 0.4785, 0.0094, 0.2516]], "relaxed_in": "r²SCAN+U (U = 2.5 eV on Fe)", "starting_structure": "a calculated one from the Materials Project"}, "values": {"gap_slope_with_pressure_meV_per_GPa": -16.7, "gap_slope_with_log_volume_eV": 2.68, "least_direct_gap_slope_with_log_volume_eV": null, "log_moment_slope_with_log_volume": 0.11, "hydrostatic_bulk_modulus_GPa": 160}, "ground_state": {"method": "r²SCAN+U", "program": "dft", "energy_above_hull_meV_per_atom": 41, "band_gap_eV": 1.21, "magnetic_order": "antiferromagnetic"}, "notes_on_the_results": {"notes": ["With 2% less and more volume (steps of 0.02 in ln V), and the shape and atoms relaxed, in the same magnetic order, the pressure changes by +3.37 and −3.04 GPa, which is a bulk modulus of 160 GPa. Each 1% of volume changes a by 0.19%, b by 0.43% and c by 0.35%, and the angles too.", "The r²SCAN+U gap changes by −52 meV when squeezed and by +55 meV when stretched, so dE/d ln V is 2.68 eV and dE/dP is −16.7 meV per GPa.", "The least direct gap is given no slope, since the cell folds the bands of a smaller one.", "The integral of the spin density's size, which is 1.87 μB per atom, changes by −0.23% when squeezed and by +0.22% when stretched, so d ln m/d ln V is 0.11.", "The remaining notes are on the crystal's structure and ground state.", "The lowest calculated mixture of competing phases rests on the fitted energy of Fe, with which that metal's compounds are usually off by 0.1 eV for each of its atoms, and seldom by over 0.3. Alloys and other metal-rich compounds of Fe are left out in r²SCAN+U, and one of them might lower the mixture."]}, "run_times": {"this_property": ["r²SCAN+U relaxation in a fixed cell, 11 runs (84 atoms, 60 k-points, spin-polarised): from 6.7 min (2 steps) to 19 min (7 steps) on 16 vCPUs (AMD EPYC), summing to 2.4 h.", "r²SCAN+U single point with band energies, 3 runs (84 atoms, 60 k-points, bands at 55 k-points, spin-polarised): 4.9 to 11 min each on 16 vCPUs, summing to 22 min.", "Together these used 44 vCPU-hours."]}}